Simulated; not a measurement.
{"formula": "BiInO3", "space_group": "Pna2_1", "property": "point defect", "of": {"defect": "interstitial In"}, "method": {"name": "HSE06 supercell at one k-point, with the atoms held where r²SCAN left them after a search in PBEsol, and corrected for its size", "program": "VASP 6.6.1, with our DFT code for the band gap and the permittivities, and pydefect 0.10.1 for the correction", "known_error": "This sort of defect wasn't checked systematically, but donors' levels deeper than 0.1 eV were 0.3 eV from measured ones on average, and anion vacancies' 0.5 eV."}, "notes": ["Charges from +3 to +1 were calculated, in a supercell of 80 atoms whose images lie 11.2 Å apart. There, at one mean-value k-point, away from Γ, VASP relaxed nine defect structures with PBEsol, and then, with r²SCAN, the best at each charge that the defect held. A relaxation stops, often at its first step in the second functional, once it is predicted to gain under 4 meV more in the first or 8 meV in the second, and that gain is counted. One that runs out of steps may have up to 50 meV left. The size correction (after Kumagai and Oba) uses a static permittivity of 18 to 79 by axis.", "Only its likeliest places were calculated, so a lower one may have been missed. Only the nearest neighbours are listed, so longer bonds may be left out.", "In such a compound of Bi, HSE06's gap may be too wide as well as too narrow, and the levels' depths err with it.", "The remaining notes are on the crystal's structure and ground state.", "With spin–orbit coupling a gap in r²SCAN is usually too narrow, so it needn't be nearer the real one than the gap without."], "caution": "Some of these results are doubtful; see the notes after them.", "values": {"host_band_gap_eV": 4.18, "stable_charges": null, "transition_levels": [{"charges": "+3/+1", "above_valence_band_eV": 2.62, "below_conduction_band_eV": 1.56}, {"charges": "+1/0", "above_valence_band_eV": null, "below_conduction_band_eV": null}]}, "structure": {"cell": {"a": 5.965, "b": 5.624, "c": 8.436}, "sites": [["Bi", "4a", 0.062, 0.0049, 0], ["In", "4a", 0.0023, 0.5023, 0.2208], ["O", "4a", 0.0457, 0.611, 0.4619], ["O", "4a", 0.1671, 0.163, 0.2254], ["O", "4a", 0.2045, 0.197, 0.6427]], "relaxed_in": "r²SCAN", "starting_structure": "a calculated one from the Materials Project"}, "ground_state": {"method": "r²SCAN", "program": "our DFT code", "energy_above_hull_meV_per_atom": 29, "magnetic_order": "none"}, "notes_on_the_results": {"notes": ["VASP then ran HSE06 on three of the defect's structures and on the perfect cell, with the atoms held. Those are the states that were stable in r²SCAN or might become so, and the hybrid hasn't tested any other charge. The valence-band top is the perfect cell's highest level, moved by r²SCAN's step from its k-point to the true top, and the gap of 4.2 eV is HSE06's by our DFT code. These values leave out spin–orbit coupling, which narrows the ground state's gap by 0.41 eV.", "The study in r²SCAN has these doubts. No charge more negative than +1 was calculated. The defect may rearrange again to take more carriers, so which of those are stable isn't known. The hybrid ran only on its structures, so a level beside a charge of 0 isn't settled here either.", "As the Fermi level rises through the gap, the defect's charge seems to go from +3 to +1, then 0. (+3/+1) lies 2.62 eV above the valence-band top and 1.56 eV below the conduction-band bottom. It takes more than one electron at once (negative U), and there the charge +2 lies 0.34 eV higher. (+1/0) isn't settled: at a charge of 0, its electron might trap itself in so polar a crystal, and no distortion that would trap it was calculated. It isn't known whether the defect can turn negative.", "Counting from the valence-band top, the study from r²SCAN's energies, in the same gap, has (+3/+1) at 2.60 eV; (+1/0) not settled. Not all of that study's levels are settled.", "At a charge of +3, it has 5 O at 2.04 to 2.34 Å, and one Bi atom has moved 0.8 Å away from it. At a charge of +1, it has 5 O at 2.14 to 2.41 Å and 1 Bi at 2.61 Å, and one Bi atom has moved 1.3 Å away from it.", "The remaining notes are on the crystal's structure and ground state.", "Without spin–orbit coupling, a wide gap in r²SCAN of an oxide of Bi is typically within about 10% of the measured edge of absorption."]}, "run_times": {"this_property": ["Our DFT code, r²SCAN single point (20 atoms, 36 k-points): 16 s on 4 vCPUs (AMD EPYC).", "Our DFT code, HSE06 single point with band energies (20 atoms, 24 k-points, bands at 7 k-points): 2.0 min on 16 vCPUs (AMD EPYC).", "Our DFT code, r²SCAN single point with band energies (20 atoms, 64 k-points, bands at 4 k-points): 19 s on 4 vCPUs (AMD EPYC).", "Our DFT code, r²SCAN DFPT Γ-point phonons, permittivity and Born charges with their ground state (20 atoms, 36 k-points, further k-points of its own for the field's response): 62 s on 16 vCPUs (AMD EPYC).", "pydefect, finite-size charge corrections, 15 runs: 2 to 3 s each on 4 vCPUs, summing to 34 s.", "Its runs, timed or not, include those on the perfect crystal, and the semilocal search for the defect's structures."]}}